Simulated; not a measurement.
{"formula": "La2ScZrO", "space_group": "P4/mmm", "property": "orbital make-up of the electronic states", "method": {"name": "r²SCAN, with Löwdin's projections of the states", "program": "our DFT code", "known_error": "In our tests on 61 crystals, our DFT code and VASP agreed within 0.05 eV on a centre and 1 point on a share nine times in ten, but another choice of orbitals often changes a share by 10 to 60% of itself, and typically moves a centre by 0.1 eV, or by 0.3 for an early metal's d and 0.7 for a metal's p."}, "notes": ["Our DFT code projects the states on free atoms' orbitals, made orthogonal by Löwdin's method, and our own script averages over energy, so counts and shares are approximate.", "A shell's centre is the mean energy of the middle 80% of its filled states, over all its element's atoms, and its marks are the means around their 10% and 90% points. Its count includes its share of the bonds, so a formally empty shell has one too.", "What a shell has below the lowest energy that is counted, as in the 2s bands of N, O and F, is left out, so its count can be short.", "Energies are from the Fermi level, and states are counted down to −12 eV. A shell may have gaps between its marks, so its centre is a mean and needn't be a level. Weight in a distant band can pull a mark far out, and the centre too.", "Densities of states are of both spins, and are converged to about 5%, except beside narrow peaks and in dips. Those at the Fermi level are averaged over about 0.1 eV, so beside a steep edge they take in its tail.", "The rest of the states lies in shells that aren't named, such as most elements' outer s, or in no orbital, as between the atoms. Most metals' empty p shells aren't projected on, so their neighbours' counts and shares take in part of that weight.", "The d shells of La and Sc are wide enough to take in part of the neighbours' states, so their weight in the filled states and at the Fermi level can be too high.", "The f shell of La is empty in the free atom, so its count is mixed in from other states, and its weight in the filled states and at the Fermi level depends much on the projection."], "caution": "The crystal's structure or ground state is in some doubt; see the notes after the results.", "structure": {"cell": {"a": 5.333, "c": 4.192}, "sites": [["La", "2e", 0, 0.5, 0.5], ["Sc", "1a", 0, 0, 0], ["Zr", "1c", 0.5, 0.5, 0], ["O", "1b", 0, 0, 0.5]], "relaxed_in": "r²SCAN", "starting_structure": "a calculated one from the Alexandria database"}, "values": {"filled_shells": {"La 5d": {"electrons_per_atom": 2.4, "centre_eV": -1.34, "lower_mark_eV": -4.0, "upper_mark_eV": -0.5}, "La 4f": {"electrons_per_atom": 0.2, "centre_eV": -1.36, "lower_mark_eV": -5.2, "upper_mark_eV": -0.3}, "Sc 3d": {"electrons_per_atom": 1.5, "centre_eV": -1.96, "lower_mark_eV": -6.0, "upper_mark_eV": -0.4}, "Zr 4d": {"electrons_per_atom": 2.9, "centre_eV": -1.03, "lower_mark_eV": -1.9, "upper_mark_eV": -0.4}, "O 2p": {"electrons_per_atom": 4.8, "centre_eV": -5.5, "lower_mark_eV": -6.3, "upper_mark_eV": -4.9}}, "states_at_the_fermi_level_per_eV_per_atom": 0.37, "mean_states_per_eV_per_atom_in_ranges_from_the_fermi_level": {"−1.5 to 0 eV": 0.95, "−0.3 to 0 eV": 0.35, "0 to 0.3 eV": 0.73, "0 to 1.5 eV": 1.12}, "shares_at_the_fermi_level_percent": {"La 5d": 38, "Zr 4d": 28, "Sc 3d": 12, "La 4f": 6, "the rest": 16}, "states_at_the_fermi_level_per_eV_per_atom_of_its_element": {"La 5d": 0.35, "La 4f": 0.054, "Sc 3d": 0.22, "Zr 4d": 0.53, "O 2p": 0.004}}, "ground_state": {"method": "r²SCAN", "program": "our DFT code", "energy_above_hull_meV_per_atom": 70, "magnetic_order": "antiferromagnetic"}, "notes_on_the_results": {"notes": ["Within 1.5 eV of the Fermi level the density of states, per eV and atom and averaged over about 0.1 eV, is highest (1.61) at +0.90 eV. Within 1.5 eV of the Fermi level it is lowest (0.32) at −0.10 eV.", "The remaining notes are on the crystal's structure and ground state.", "Only some starts reach its moments, and DFT often gives such a metal moments that the real one lacks, so this one's may not be real."]}, "run_times": {"this_property": ["Our DFT code, r²SCAN single point with density of states (10 atoms, 225 k-points, 1,296-point k-mesh for the density of states, spin-polarised): 31 s on 16 vCPUs (AMD EPYC)."]}}